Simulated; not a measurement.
{"formula": "Sr2TiPd4Sb3", "space_group": "P-4m2", "property": "Bader charges", "method": {"name": "r²SCAN, with Bader's analysis of the density", "program": "our DFT code", "known_error": "In our tests on over 100 crystals, our DFT code's and VASP's mean charges of an element differed by 0.01 e in the median, and by about 0.3 e at most, in perchlorates, where our DFT code's match a calculation with all the electrons."}, "notes": ["Sites are numbered by element in the order of the structure's list, and are given only where an element's atoms differ by 0.05 e or more.", "A Bader charge is not an oxidation state: in a salt it's usually smaller, and in an alloy it also counts how the atoms share the space.", "Our own script averages the atoms' charges, and gives any maximum of the density on a bond between two like atoms of a non-metal or metalloid to those atoms.", "Electrons between the atoms, as in an electride, count as an atom's unless the density has a maximum there.", "The values leave out spin–orbit coupling.", "The remaining notes are on the crystal's structure and ground state.", "r²SCAN can give a metal moments that are too large, or that the real one lacks, and can choose the wrong order."], "values": {"mean_charges_e": {"Sr": 1.41, "Ti": 1.24, "Pd": -0.85, "Sb": -0.22}, "charges_of_unlike_sites_e": {"Pd1": -0.54, "Pd2": -0.52, "Pd3": -1.17, "Sb1": -0.3, "Sb2": -0.18}, "mean_basin_volumes_Å3": {"Sr": 19.1, "Ti": 13.9, "Pd": 23.5, "Sb": 26.3}}, "structure": {"cell": {"a": 4.503, "c": 11.102}, "sites": [["Sr", "2g", 0, 0.5, 0.2602], ["Ti", "1a", 0, 0, 0], ["Pd", "1c", 0.5, 0.5, 0.5], ["Pd", "1d", 0, 0, 0.5], ["Pd", "2g", 0, 0.5, 0.8727], ["Sb", "1b", 0.5, 0.5, 0], ["Sb", "2g", 0, 0.5, 0.6327]], "relaxed_in": "r²SCAN", "starting_structure": "a calculated one from the Alexandria database"}, "ground_state": {"method": "r²SCAN", "program": "our DFT code", "energy_above_hull_meV_per_atom": 72, "magnetic_order": "ferromagnetic"}, "run_times": {"this_property": ["Our DFT code, r²SCAN single point with Bader charges (10 atoms, 512 k-points, spin-polarised): 53 s on 16 vCPUs (AMD EPYC)."]}}